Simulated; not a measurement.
{"formula": "BiAlS", "space_group": "C2/m", "property": "electric field gradients and quadrupole couplings", "method": {"name": "r²SCAN+rVV10", "program": "dft", "known_error": "In our tests on 74 crystals, 83 quadrupole couplings of various elements lay typically 10% from the measured ones, and within 25% four times in five, though small ones can be far off."}, "notes": ["The gradients are for atoms at rest. Vzz is the tensor's principal value of largest size. A coupling is the size of eQVzz/h, for the isotope's tabulated quadrupole moment Q (Stone, IAEA, INDC(NDS)-0833, 2021, and for Bi arXiv:2503.19488). The gradients are calculated with harder PAW data than usual, which can change the gradients at elements other than Bi by about a tenth.", "Spin–orbit coupling is left out, which can move the gradients at and beside Bi. In our tests it moved some heavy elements' by next to nothing, and Bi's in Bi₂Se₃ by over half."], "caution": "Some of these results are doubtful; see the notes after them.", "values": {"sites": {"Bi": {"Vzz_1e21_V_per_m2": -61.7, "asymmetry": 0.55, "Vzz_axis": "towards a neighbouring Al", "isotope": "209Bi", "quadrupole_coupling_size_MHz": 630, "highest_NQR_line_MHz": 102}, "Al": {"Vzz_1e21_V_per_m2": -2.81, "asymmetry": 0.33, "isotope": "27Al", "quadrupole_coupling_size_MHz": 9.96, "highest_NQR_line_MHz": 2.93}, "S": {"Vzz_1e21_V_per_m2": 1.3, "asymmetry": 0.76, "isotope": "33S", "quadrupole_coupling_size_MHz": 2.18, "highest_NQR_line_MHz": 1.19}}}, "structure": {"cell": {"a": 16.747, "b": 3.425, "c": 6.035, "beta": 102.91}, "sites": [["Bi", "4i", 0.053, 0, 0.2397], ["Al", "4i", 0.1754, 0, 0.0127], ["S", "4i", 0.3112, 0, 0.2281]], "relaxed_in": "r²SCAN+rVV10", "starting_structure": "a calculated one from the Alexandria database"}, "ground_state": {"method": "r²SCAN+rVV10", "program": "dft", "energy_above_hull_meV_per_atom": 70, "magnetic_order": "none"}, "notes_on_the_results": {"notes": ["By Löwdin's projections, Bi's p orbital along the axis of Vzz holds 1.20 electrons, and the two across it 0.98 each on average. These counts move charge from anions to cations, so they compare only between sites with like neighbours, and to about 0.03 electron. In our tests such counts followed large changes of a gradient, but not always those of about 10%.", "At Al and S, a coarser mesh of k-points may change the gradient by up to a quarter, or by 0.04 × 10²¹ V/m² where it is small.", "The remaining notes are on the crystal's structure and ground state.", "The crystal's relaxation began in space group P-1 with 6 atoms in the primitive cell, and ended within 0.03 Å of the higher symmetry of space group C2/m."]}, "run_times": {"this_property": ["r²SCAN+rVV10 single point with electric field gradients, 2 runs (6 atoms, 800 eV cutoff): 47 s (1,260 k-points) and 88 s (2,520 k-points) on 16 vCPUs (AMD EPYC).", "r²SCAN+rVV10 single point (6 atoms, 560 k-points): 14 s on 16 vCPUs (AMD EPYC).", "Together these used 40 vCPU-minutes."]}}